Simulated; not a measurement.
{"formula": "PrScO3", "space_group": "Pnma", "property": "formation and cohesive energy", "units": {"formation energy": "eV per atom"}, "notes": ["The measured volume is a single paper's, mostly at room temperature, and other papers' can differ from it by 1 or 2%.", "These energies are for 0 K, without zero-point motion, and without spin–orbit coupling unless their method names it.", "The starting structure is a measured one from the Crystallography Open Database, with 20 atoms in the primitive cell.", "Our PAW files hold the 4f electrons of Pr in the core, as those of a trivalent ion, so its 4f moments and levels are left out unless a method treats that shell by name.", "A method without structure_from relaxed the crystal itself. Its time sums all of its runs on this crystal, with any search of magnetic orders. A method with structure_from starts from that ground state, whose runs its time leaves out, and so does one with relaxed_again_from, which then relaxes the crystal by its own method. Runs on elements and free atoms, which many crystals share, are mostly left out too. Machines differ, so like runs' times can differ severalfold. K-points are counted before symmetry."], "calculated": {"the local density approximation": [{"method": "LDA", "program": "our DFT code", "notes": ["Its PAW files were made for PBE, and in tests two programs' LDA formation energies typically differed by 0.01 eV per atom, and by 0.02 in oxides."], "values": {"formation energy": -3.812}, "volume_above_measured_percent": -3.2, "vCPU_hours": 0.16, "longest_run": "Our DFT code, LDA relaxation (20 atoms, 36 k-points, 7 steps): 61 s on 4 vCPUs (Intel Xeon)"}], "GGAs": [{"method": "BLYP", "program": "our DFT code", "values": {"formation energy": -3.581}, "volume_above_measured_percent": 6.0, "vCPU_hours": 0.2, "longest_run": "Our DFT code, BLYP relaxation (20 atoms, 36 k-points, 9 steps): 82 s on 4 vCPUs (Intel Xeon)"}, {"method": "PBE", "program": "VASP 6.6.1", "values": {"formation energy": -3.453}, "volume_above_measured_percent": 2.6}, {"method": "PBE", "program": "our DFT code", "values": {"formation energy": -3.433}, "volume_above_measured_percent": 2.9, "vCPU_hours": 0.17, "longest_run": "Our DFT code, PBE relaxation (20 atoms, 36 k-points, 6 steps): 53 s on 4 vCPUs (Intel Xeon)"}, {"method": "PBEsol", "program": "our DFT code", "values": {"formation energy": -3.531}, "volume_above_measured_percent": -0.6, "vCPU_hours": 0.16, "longest_run": "Our DFT code, PBEsol relaxation (20 atoms, 36 k-points, 6 steps): 42 s on 4 vCPUs (Intel Xeon)"}, {"method": "PBEsol", "program": "VASP 6.6.1", "values": {"formation energy": -3.555}, "volume_above_measured_percent": -0.9}, {"method": "revPBE", "program": "our DFT code", "values": {"formation energy": -3.27}, "volume_above_measured_percent": 4.9, "vCPU_hours": 0.16, "longest_run": "Our DFT code, revPBE relaxation (20 atoms, 36 k-points, 6 steps): 57 s on 4 vCPUs (Intel Xeon)", "notes_on_the_results": {"notes": ["Its formation energy is from double hcp Pr (space group P6_3/mmc), hcp Sc (space group P6_3/mmc, ferromagnetic in revPBE, unlike the real metal) and O₂ molecules."]}}, {"method": "RPBE", "program": "our DFT code", "values": {"formation energy": -3.252}, "volume_above_measured_percent": 5.6, "vCPU_hours": 0.16, "longest_run": "Our DFT code, RPBE relaxation (20 atoms, 36 k-points, 6 steps): 59 s on 4 vCPUs (Intel Xeon)", "notes_on_the_results": {"notes": ["Its formation energy is from double hcp Pr (space group P6_3/mmc), hcp Sc (space group P6_3/mmc, ferromagnetic in RPBE, unlike the real metal) and O₂ molecules."]}}], "GGAs with dispersion forces": [{"method": "BEEF-vdW", "program": "VASP 6.6.1", "values": {"formation energy": -3.507}, "volume_above_measured_percent": 3.6, "notes_on_the_results": {"notes": ["Its formation energy is from double hcp Pr (space group P6_3/mmc), hcp Sc (space group P6_3/mmc, ferromagnetic in BEEF-vdW, unlike the real metal) and O₂ molecules."]}}, {"method": "optB86b-vdW", "program": "VASP 6.6.1", "values": {"formation energy": -3.688}, "volume_above_measured_percent": 0.7}, {"method": "optB88-vdW", "program": "VASP 6.6.1", "values": {"formation energy": -3.78}, "volume_above_measured_percent": 1.6}, {"method": "PBE+D3", "program": "our DFT code", "values": {"formation energy": -3.533}, "volume_above_measured_percent": 0.9, "vCPU_hours": 0.16, "longest_run": "Our DFT code, PBE+D3 relaxation (20 atoms, 36 k-points, 7 steps): 59 s on 4 vCPUs (Intel Xeon)"}, {"method": "rev-vdW-DF2", "program": "VASP 6.6.1", "values": {"formation energy": -3.673}, "volume_above_measured_percent": 0.9}, {"method": "revPBE+D3", "program": "our DFT code", "values": {"formation energy": -3.463}, "volume_above_measured_percent": 1.0, "vCPU_hours": 0.15, "longest_run": "Our DFT code, revPBE+D3 relaxation (20 atoms, 36 k-points, 6 steps): 54 s on 4 vCPUs (Intel Xeon)"}, {"method": "rVV10", "program": "VASP 6.6.1", "values": {"formation energy": -3.692}, "volume_above_measured_percent": 3.6}, {"method": "vdW-DF-cx", "program": "VASP 6.6.1", "values": {"formation energy": -3.632}, "volume_above_measured_percent": -0.2}, {"method": "vdW-DF2", "program": "VASP 6.6.1", "values": {"formation energy": -3.824}, "volume_above_measured_percent": 7.4}, {"method": "vdW-DF3-opt2", "program": "VASP 6.6.1", "values": {"formation energy": -3.71}, "volume_above_measured_percent": 0.4}], "meta-GGAs": [{"method": "LAK", "program": "VASP 6.6.1", "values": {"formation energy": -3.776}, "volume_above_measured_percent": 3.4, "notes_on_the_results": {"notes": ["Its formation energy is from double hcp Pr (space group P6_3/mmc, with weak antiferromagnetic 5d moments in LAK), hcp Sc (space group P6_3/mmc, ferromagnetic in LAK, unlike the real metal) and O₂ molecules."]}}, {"method": "MS2", "program": "VASP 6.6.1", "values": {"formation energy": -3.585}, "volume_above_measured_percent": 0.1, "notes_on_the_results": {"notes": ["Its formation energy is from double hcp Pr (space group P6_3/mmc), hcp Sc (space group P6_3/mmc, ferromagnetic in MS2, unlike the real metal) and O₂ molecules."]}}, {"method": "revTPSS", "program": "VASP 6.6.1", "notes": ["In our tests this functional took one or more elements, which it isn't run on, to energies that seem too low by over 0.1 eV per atom. A compound could do the same."], "values": {"formation energy": -3.532}, "volume_above_measured_percent": 1.0}, {"method": "r²SCAN", "program": "our DFT code", "values": {"formation energy": -3.765}, "volume_above_measured_percent": 1.1, "vCPU_hours": 0.15, "longest_run": "Our DFT code, r²SCAN single point (20 atoms, 150 k-points): 26 s on 4 vCPUs (Intel Xeon)", "notes_on_the_results": {"notes": ["Its formation energy is from double hcp Pr (space group P6_3/mmc), hcp Sc (space group P6_3/mmc, ferromagnetic in r²SCAN, unlike the real metal; the moments lower it by about 40 meV per atom) and O₂ molecules."]}}, {"method": "r²SCAN", "program": "VASP 6.6.1", "values": {"formation energy": -3.787}, "volume_above_measured_percent": 0.9, "notes_on_the_results": {"notes": ["Its formation energy is from double hcp Pr (space group P6_3/mmc), hcp Sc (space group P6_3/mmc, ferromagnetic in r²SCAN, unlike the real metal; the moments lower it by about 40 meV per atom) and O₂ molecules."]}}, {"method": "r²SCAN+D3", "program": "our DFT code", "values": {"formation energy": -3.816}, "volume_above_measured_percent": 0.2, "vCPU_hours": 0.16, "longest_run": "Our DFT code, r²SCAN+D3 single point (20 atoms, 150 k-points): 27 s on 4 vCPUs (Intel Xeon)", "notes_on_the_results": {"notes": ["Its formation energy is from double hcp Pr (space group P6_3/mmc), hcp Sc (space group P6_3/mmc, ferromagnetic in r²SCAN+D3, unlike the real metal; the moments lower it by about 40 meV per atom) and O₂ molecules."]}}, {"method": "r²SCAN+D4", "program": "our DFT code", "values": {"formation energy": -3.826}, "volume_above_measured_percent": 0.4, "vCPU_hours": 0.16, "longest_run": "Our DFT code, r²SCAN+D4 relaxation (20 atoms, 36 k-points, 6 steps): 26 s on 4 vCPUs (Intel Xeon)", "notes_on_the_results": {"notes": ["Its formation energy is from double hcp Pr (space group P6_3/mmc), hcp Sc (space group P6_3/mmc, ferromagnetic in r²SCAN+D4, unlike the real metal; the moments lower it by about 40 meV per atom) and O₂ molecules."]}}, {"method": "r²SCAN+rVV10", "program": "our DFT code", "values": {"formation energy": -3.832}, "volume_above_measured_percent": 0.3, "vCPU_hours": 0.16, "longest_run": "Our DFT code, r²SCAN+rVV10 single point (20 atoms, 36 k-points, spin-polarised): 22 s on 4 vCPUs (Intel Xeon)", "notes_on_the_results": {"notes": ["Its formation energy is from double hcp Pr (space group P6_3/mmc), hcp Sc (space group P6_3/mmc, ferromagnetic in r²SCAN+rVV10, unlike the real metal; the moments lower it by about 40 meV per atom) and O₂ molecules."]}}, {"method": "SCAN", "program": "VASP 6.6.1", "values": {"formation energy": -3.818}, "volume_above_measured_percent": 0.3, "notes_on_the_results": {"notes": ["Its formation energy is from double hcp Pr (space group P6_3/mmc), hcp Sc (space group P6_3/mmc, ferromagnetic in SCAN, unlike the real metal) and O₂ molecules."]}}], "hybrid functionals": [{"method": "B3LYP", "program": "our DFT code", "values": {"formation energy": -3.79}, "volume_above_measured_percent": 3.4, "vCPU_hours": 1.0, "longest_run": "Our DFT code, B3LYP relaxation (20 atoms, 18 k-points, 6 steps): 2.2 min on 16 vCPUs (AMD EPYC)", "notes_on_the_results": {"notes": ["Its formation energy is from double hcp Pr (space group P6_3/mmc), hcp Sc (space group P6_3/mmc, ferromagnetic in the lowest state that our search found in B3LYP, unlike the real metal) and O₂ molecules."]}}, {"method": "HSE06", "program": "our DFT code", "values": {"formation energy": -3.609}, "volume_above_measured_percent": 0.6, "vCPU_hours": 1.1, "longest_run": "Our DFT code, HSE06 single point with band energies (20 atoms, 24 k-points, bands at 3 k-points): 1.7 min on 16 vCPUs (Intel Xeon)", "notes_on_the_results": {"notes": ["Its formation energy is from double hcp Pr (space group P6_3/mmc), hcp Sc (space group P6_3/mmc, ferromagnetic in the lowest state that our search found in HSE06, unlike the real metal; the moments lower it by about 60 meV per atom) and O₂ molecules."]}}, {"method": "HSE06+D3", "program": "our DFT code", "values": {"formation energy": -3.721}, "volume_above_measured_percent": -2.0, "vCPU_hours": 1.0, "longest_run": "Our DFT code, HSE06+D3 relaxation (20 atoms, 18 k-points, 6 steps): 2.0 min on 16 vCPUs (AMD EPYC)", "notes_on_the_results": {"notes": ["Its formation energy is from double hcp Pr (space group P6_3/mmc), hcp Sc (space group P6_3/mmc, ferromagnetic in the lowest state that our search found in HSE06+D3, unlike the real metal; the moments lower it by about 60 meV per atom) and O₂ molecules."]}}, {"method": "HSEsol", "program": "our DFT code", "values": {"formation energy": -3.709}, "volume_above_measured_percent": -1.7, "vCPU_hours": 0.99, "longest_run": "Our DFT code, HSEsol relaxation (20 atoms, 18 k-points, 6 steps): 2.1 min on 16 vCPUs (AMD EPYC)", "notes_on_the_results": {"notes": ["Its formation energy is from double hcp Pr (space group P6_3/mmc), hcp Sc (space group P6_3/mmc, ferromagnetic in the lowest state that our search found in HSEsol, unlike the real metal) and O₂ molecules."]}}, {"method": "PBE0", "program": "our DFT code", "values": {"formation energy": -3.636}, "volume_above_measured_percent": 0.6, "vCPU_hours": 0.82, "longest_run": "Our DFT code, PBE0 relaxation (20 atoms, 18 k-points, 4 steps): 91 s on 16 vCPUs (AMD EPYC)", "notes_on_the_results": {"notes": ["Its formation energy is from double hcp Pr (space group P6_3/mmc), hcp Sc (space group P6_3/mmc, ferromagnetic in the lowest state that our search found in PBE0, unlike the real metal) and O₂ molecules."]}}, {"method": "r²SCAN0", "program": "our DFT code", "values": {"formation energy": -3.857}, "volume_above_measured_percent": -0.1, "vCPU_hours": 1.5, "longest_run": "Our DFT code, r²SCAN0 relaxation (20 atoms, 18 k-points, 6 steps): 4.1 min on 16 vCPUs (Intel Xeon)", "notes_on_the_results": {"notes": ["Its formation energy is from double hcp Pr (space group P6_3/mmc), hcp Sc (space group P6_3/mmc, ferromagnetic in the lowest state that our search found in r²SCAN0, unlike the real metal) and O₂ molecules."]}}, {"method": "r²SCANh", "program": "our DFT code", "values": {"formation energy": -3.803}, "volume_above_measured_percent": 0.6, "vCPU_hours": 0.98, "longest_run": "Our DFT code, r²SCANh relaxation (20 atoms, 18 k-points, 4 steps): 1.9 min on 16 vCPUs (AMD EPYC)", "notes_on_the_results": {"notes": ["Its formation energy is from double hcp Pr (space group P6_3/mmc), hcp Sc (space group P6_3/mmc, ferromagnetic in the lowest state that our search found in r²SCANh, unlike the real metal; the moments lower it by about 75 meV per atom) and O₂ molecules."]}}]}, "without_a_value": [{"methods": ["HSE06 in VASP"], "why": "Our set-up doesn't run it."}, {"methods": ["AM05 in VASP"], "why": "It ran, and gave no value of this that we count. Its report says: Elemental O couldn't be calculated in AM05, so there is no formation energy."}, {"methods": ["r²SCAN in ABINIT"], "why": "Our set-up doesn't run it."}, {"methods": ["r²SCAN-L in VASP"], "why": "Our set-up doesn't run it."}, {"methods": ["OFR2 in VASP"], "why": "Our set-up doesn't run it."}]}